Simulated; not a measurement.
{"film": "amorphous silicon oxycarbide with 9% C and no H", "guest": "Mo", "method": "Plane-wave PAW DFT in our DFT code, at Γ, in fixed periodic cells with one added atom of the guest. Many starts were proposed by a learned potential, and r²SCAN found every structure here, with a cutoff of 330 eV, coarse grids and a held total spin. Energies are single points at those structures, with a free spin and the program's search for lower electronic states, in r²SCAN, r²SCAN+rVV10 and PBEsol at 570 eV, and in HSE06 and DD-PBE0 at 510 eV. (The cutoffs are smooth, and the program's warnings quote their upper ends, 10% higher.) Another method may prefer another site, spin or path than r²SCAN's. DD-PBE0 is PBE0 with 1/ε∞ of exact exchange, here 0.39. A full shell with a wide gap was tested for a magnetic state only in r²SCAN. There is no spin–orbit coupling, and no thermal or zero-point term. A cell's highest filled and lowest empty Kohn–Sham levels are given where they lie at the guest, shifted for its images, which can put them outside the gap.", "cells": "The film is modelled by 5 periodic cells, with no surface, which were chosen from 12 for a low energy and a wide gap. Each was built from chosen groups, with no dangling bond, by Wooten, Winer and Weaire's bond switching on our own rough springs, at a chosen 2.3 g/cm³, so its chemistry is assumed, and a deposited film has more defects. The learned potential PET-MAD-S 1.6 then relaxed each, with or without a brief anneal, and kept whichever of 50 or more local disturbances lowered it, and r²SCAN+rVV10 relaxed it to zero stress. This record uses 3 of them.", "check_against_measurements": "We found no measured energy of solution or charge level to check these against. Ten ions' bonds in silica, two silicate glasses and As₂Se₃ were a mean of 3.7% from those in X-ray absorption, and mostly too long, which missed our mark of 3%. The measured ions have compensating charges nearby, which these lack, and six are in a glass of another composition.", "known_errors": "Cells scatter by a median 0.14 eV, and in 10 trials another seed's first search moved the stablest energy by a mean of 0.15 eV (each about 6% of a typical one), and at worst by 0.65 eV. In cells four times as large, 9 energies at charge +1 moved by a mean of 0.02 eV (about 1%), 16 at +2 by 0.10 eV (2%), and 10 at higher charges by 0.25 eV (5%), and at worst by 0.53 eV. About a tenth of charged sites have a potential that is centred away from the guest, and can be further off. VASP's r²SCAN, at the same structures, differed from 21 energies of solution by a mean of 0.04 eV (1.5%). A search twice as hard found a site over 0.1 eV lower for 16 of 81 charges, and ended that much higher for 3. Real films have rarer and deeper sites, and other defects, than a few small cells do, and their density may differ.", "film_alone": {"atoms_in_a_cell": {"Si": 42, "C": 10, "O": 64}, "density_g_per_cm3": 2.38, "r²SCAN_permittivity_at_Γ_as_a_median_of_three_cells": {"static": 4.67, "optical": 2.57}, "gap_at_Γ_eV": {"r²SCAN": 5.34, "r²SCAN+rVV10": 5.29, "PBEsol": 4.69, "HSE06": 6.15, "DD-PBE0": 8.11}}, "definitions": "An energy of solution is that of moving one atom from its own crystal (bcc Mo, relaxed in each semilocal method on a dense mesh), or from the vacuum, to the lowest site found in a cell. Any electrons go to or from the middle of that method's gap. A real contact sets another Fermi level, and each eV higher adds the charge × 1 eV, so a negative energy needn't mean that the metal dissolves. A charge is the whole cell's, and needn't be the guest's oxidation state. Its images are corrected by Kumagai and Oba's scheme. Charges from 0 to +3 were tried. A learned potential relaxed over 100 starts in a cell, in its voids and its bonds, and at each charge r²SCAN relaxed the lowest few and some others. The guest replaces no atom, so a slow reaction with the film could end lower. A charge has values only if r²SCAN leaves no loose electron, hole or spin in the film in at least half of the cells, though the film's own bonds may take up or give a pair of electrons. A level under 0 or over the gap lies in a band. Two of the film's atoms count as bonded up to 0.33 Å over their covalent radii's sum, unless both are Si, Ge, B or P and they share two or more N, O or C neighbours. A bond is listed as broken or made only if their distance also changes by over 0.5 Å, and a metal's contacts with metals, Si or Ge aren't listed.", "stablest_charge_at_mid-gap": {"r²SCAN": "0", "r²SCAN+rVV10": "0", "PBEsol": "0", "HSE06": "0", "DD-PBE0": "0"}, "its_mean_energy_of_solution_eV": {"from_its_crystal": {"r²SCAN": 3.51, "r²SCAN+rVV10": 3.51, "PBEsol": 4.51}, "from_the_free_atom": {"r²SCAN": -2.1, "r²SCAN+rVV10": -2.48, "PBEsol": -2.61, "HSE06": -1.87, "DD-PBE0": -1.8}}, "references'_moments_μB": {"the_free_atom": 6.0}, "mean_charge_levels_over_the_valence_edge_eV": {"r²SCAN": {"+3/+2": -0.1, "+2/+1": 1.55, "+1/0": 2.27}, "r²SCAN+rVV10": {"+3/+2": -0.06, "+2/+1": 1.56, "+1/0": 2.26}, "PBEsol": {"+3/+2": 0.17, "+2/+1": 1.08, "+1/0": 2.21}, "HSE06": {"+3/+2": 0.36, "+2/+1": 2.23, "+1/0": 2.78}, "DD-PBE0": {"+3/+2": 1.21, "+2/+1": 3.49, "+1/0": 3.76}}, "methods_agree_on": {"the_stablest_charge": true, "the_sign_from_its_crystal": true, "the_sign_from_the_free_atom": true}, "by_charge": {"0": {"mean_from_its_crystal_eV": {"r²SCAN": 3.51, "r²SCAN+rVV10": 3.51, "PBEsol": 4.51}, "mean_from_the_free_atom_eV": {"r²SCAN": -2.1, "r²SCAN+rVV10": -2.48, "PBEsol": -2.61, "HSE06": -1.87, "DD-PBE0": -1.8}, "r²SCAN_lowest_sites": {"cell 1": {"from_its_crystal_eV": 3.57, "film's_bonds_changed": {"broken": {"Si–O": 1}}, "neighbours_Å": "O 1.96, O 2.51, Si 2.52", "guest's_Bader_charge_e": 0.99, "cell's_moment_μB": 4.0, "guest's_Hirshfeld_moment_μB": 3.54, "highest_filled_level": {"over_the_film's_valence_edge_eV": 2.3, "share_on_the_guest": 0.76}, "lowest_empty_level": {"over_the_film's_valence_edge_eV": 4.73, "share_on_the_guest": 0.66}, "atoms_within_3.6_Å_of_the_guest_xyz": "O -1.43 -0.98 0.91; O -1.91 0.69 -1.48; Si 1.23 -0.33 2.18; O -0.95 2.78 -0.23; Si -2.35 2.11 -0.73; O 1.09 2.13 -2.22; Si -2.29 -1.00 2.24; O 2.79 1.86 -0.26; O 2.20 -1.67 2.17; O 0.24 -0.41 3.52; O -3.14 1.61 0.58"}, "cell 2": {"from_its_crystal_eV": 4.11, "film's_bonds_changed": {"broken": {"Si–O": 1}}, "neighbours_Å": "O 1.98, Si 2.52, O 2.56, O 2.75", "guest's_Bader_charge_e": 1.02, "cell's_moment_μB": 4.0, "guest's_Hirshfeld_moment_μB": 3.52, "highest_filled_level": {"over_the_film's_valence_edge_eV": 2.27, "share_on_the_guest": 0.69}, "lowest_empty_level": {"over_the_film's_valence_edge_eV": 4.42, "share_on_the_guest": 0.6}, "atoms_within_3.6_Å_of_the_guest_xyz": "O 0.57 1.69 0.85; Si 0.78 0.64 -2.31; O -1.33 -2.08 -0.66; O -1.85 -1.05 1.74; O -1.97 2.06 0.59; Si -0.51 2.82 0.54; C -0.19 -0.79 -3.09; Si -2.25 -2.27 0.72; Si -0.96 -2.28 -2.31"}, "cell 3": {"from_its_crystal_eV": 2.85, "film's_bonds_changed": {"broken": {"Si–C": 2}}, "neighbours_Å": "O 2.18, C 2.22, O 2.23, C 2.25", "guest's_Bader_charge_e": 1.22, "cell's_moment_μB": 4.0, "guest's_Hirshfeld_moment_μB": 3.32, "highest_filled_level": {"over_the_film's_valence_edge_eV": 2.4, "share_on_the_guest": 0.67}, "lowest_empty_level": {"over_the_film's_valence_edge_eV": 4.45, "share_on_the_guest": 0.03}, "atoms_within_3.6_Å_of_the_guest_xyz": "O -0.68 -2.03 0.42; C 0.23 2.19 0.28; O 1.77 -0.67 1.17; C -2.22 0.01 -0.33; Si -2.34 -1.69 0.26; Si -0.21 2.05 2.06; O 0.63 0.87 2.86; Si -2.19 0.53 -2.08; O -1.24 1.89 -2.18; Si -1.05 2.86 -0.85; Si 2.26 -2.15 0.60; O 1.86 -2.39 -0.95; O -1.77 1.54 2.16; Si -2.80 1.30 0.88; Si 1.96 -0.05 2.78; Si 1.87 2.93 0.16; O -1.55 -0.67 -3.08"}}}, "+1": {"mean_from_its_crystal_eV": {"r²SCAN": 3.91, "r²SCAN+rVV10": 3.89, "PBEsol": 4.64}, "mean_from_the_free_atom_eV": {"r²SCAN": -1.71, "r²SCAN+rVV10": -2.1, "PBEsol": -2.48, "HSE06": -1.58, "DD-PBE0": -1.5}, "r²SCAN_lowest_sites": {"cell 1": {"from_its_crystal_eV": 4.25, "charge_correction_in_that_eV": 0.4, "film's_bonds_changed": {"broken": {"Si–O": 1}}, "neighbours_Å": "O 1.89, O 2.19, O 2.49, Si 2.56", "guest's_Bader_charge_e": 1.35, "cell's_moment_μB": 3.0, "guest's_Hirshfeld_moment_μB": 2.67, "highest_filled_level": {"over_the_film's_valence_edge_eV": 0.44, "share_on_the_guest": 0.67}, "lowest_empty_level": {"over_the_film's_valence_edge_eV": 2.0, "share_on_the_guest": 0.7}, "atoms_within_3.6_Å_of_the_guest_xyz": "O -1.22 -1.18 0.82; O -0.73 2.05 -0.20; O -1.87 0.32 -1.60; Si 1.35 -0.55 2.11; Si -2.29 1.74 -0.85; O 1.21 1.81 -2.34; O 2.86 1.55 -0.37; Si -2.21 -1.26 2.12; O -3.09 1.30 0.46; Si -0.52 3.24 1.02; O 0.32 -0.68 3.40; O 2.22 -1.93 1.97; O 0.91 3.01 1.68"}, "cell 2": {"from_its_crystal_eV": 4.48, "charge_correction_in_that_eV": 0.35, "film's_bonds_changed": {"broken": {"Si–O": 1}}, "neighbours_Å": "O 1.87, O 2.13, Si 2.43, O 2.58", "guest's_Bader_charge_e": 1.28, "cell's_moment_μB": 3.0, "guest's_Hirshfeld_moment_μB": 2.67, "highest_filled_level": {"over_the_film's_valence_edge_eV": 0.46, "share_on_the_guest": 0.69}, "lowest_empty_level": {"over_the_film's_valence_edge_eV": 2.32, "share_on_the_guest": 0.67}, "atoms_within_3.6_Å_of_the_guest_xyz": "O -1.27 0.45 1.30; O 1.22 1.59 -0.73; Si -1.22 -0.59 -2.02; O 0.43 -0.84 -2.40; Si -2.53 1.46 0.98; O -2.32 2.10 -0.50; Si 2.34 1.21 -1.97; O 2.93 -0.23 -1.59; Si 0.62 3.18 -0.87; O -0.19 3.54 0.44"}, "cell 3": {"from_its_crystal_eV": 3.0, "charge_correction_in_that_eV": 0.37, "film's_bonds_changed": {"broken": {"Si–C": 2}}, "neighbours_Å": "C 2.12, C 2.19, O 2.19, O 2.34, O 2.40", "guest's_Bader_charge_e": 1.52, "cell's_moment_μB": 3.0, "guest's_Hirshfeld_moment_μB": 2.58, "highest_filled_level": {"over_the_film's_valence_edge_eV": 0.72, "share_on_the_guest": 0.68}, "lowest_empty_level": {"over_the_film's_valence_edge_eV": 2.92, "share_on_the_guest": 0.57}, "atoms_within_3.6_Å_of_the_guest_xyz": "C 0.27 1.98 0.71; C -2.18 -0.21 0.08; O 1.58 -0.78 1.30; O -0.99 1.42 -1.57; O -0.64 -2.19 0.73; Si -2.22 0.25 -1.70; Si -1.01 2.67 -0.40; Si -2.29 -1.92 0.66; Si -0.19 1.84 2.49; O 1.82 -2.57 -0.67; O -1.56 -0.93 -2.68; Si -2.78 1.10 1.29; Si 2.19 -2.28 0.87; O -1.75 1.33 2.55; O 0.64 0.64 3.25; Si 1.93 2.75 0.56; Si 1.95 -0.26 2.98"}}}, "+2": {"mean_from_its_crystal_eV": {"r²SCAN": 5.03, "r²SCAN+rVV10": 4.97, "PBEsol": 5.9}, "mean_from_the_free_atom_eV": {"r²SCAN": -0.59, "r²SCAN+rVV10": -1.02, "PBEsol": -1.21, "HSE06": -0.73, "DD-PBE0": -0.93}, "r²SCAN_lowest_sites": {"cell 1": {"from_its_crystal_eV": 5.05, "charge_correction_in_that_eV": 1.39, "film's_bonds_changed": "none", "neighbours_Å": "O 2.18, O 2.25, O 2.27, O 2.55", "guest's_Bader_charge_e": 1.53, "cell's_moment_μB": 4.0, "guest's_Hirshfeld_moment_μB": 3.55, "highest_filled_level": {"over_the_film's_valence_edge_eV": -0.3, "share_on_the_guest": 0.79}, "lowest_empty_level": {"over_the_film's_valence_edge_eV": 1.84, "share_on_the_guest": 0.72}, "atoms_within_3.6_Å_of_the_guest_xyz": "O 1.08 1.75 -0.70; O -1.86 -1.23 0.31; O -1.15 0.12 -1.96; O 2.05 -0.52 1.41; O 2.24 -0.29 -1.69; O -2.63 1.15 -0.13; O 1.24 -2.59 0.34; Si 1.82 1.22 -2.09; Si -2.39 1.32 -1.73; Si -3.19 -0.24 0.55; O -0.85 -2.98 -1.26; Si -1.91 -2.84 -0.07; Si 2.63 -2.05 0.99; O -0.15 3.50 0.66; Si 0.67 -3.40 -0.97"}, "cell 2": {"from_its_crystal_eV": 5.36, "charge_correction_in_that_eV": 1.29, "film's_bonds_changed": "none", "neighbours_Å": "O 2.20, O 2.27, O 2.36, O 2.39, O 2.63", "guest's_Bader_charge_e": 1.51, "cell's_moment_μB": 4.0, "guest's_Hirshfeld_moment_μB": 3.57, "highest_filled_level": {"over_the_film's_valence_edge_eV": -0.61, "share_on_the_guest": 0.8}, "lowest_empty_level": {"over_the_film's_valence_edge_eV": 1.77, "share_on_the_guest": 0.71}, "atoms_within_3.6_Å_of_the_guest_xyz": "O -0.67 -1.14 -1.75; O 0.43 1.87 -1.21; O -0.34 -2.30 0.42; O 0.75 0.89 2.08; O 1.97 -1.16 1.30; O 1.93 -1.72 -1.18; Si -0.72 -2.72 -1.16; Si 2.14 0.03 2.40; Si 2.05 1.79 -1.78; O 2.79 1.79 -0.35; O -1.14 3.13 0.39; Si 2.93 -1.66 0.10; O 2.33 0.38 -2.53; Si -0.64 3.22 -1.16; O -1.65 1.70 2.57; Si -0.47 -0.86 -3.42; Si -0.35 1.13 3.36"}, "cell 3": {"from_its_crystal_eV": 4.67, "charge_correction_in_that_eV": 1.34, "film's_bonds_changed": {"broken": {"Si–O": 1}, "made": {"Si–O": 1}}, "neighbours_Å": "O 2.02, O 2.21, O 2.29, O 2.52", "guest's_Bader_charge_e": 1.49, "cell's_moment_μB": 4.0, "guest's_Hirshfeld_moment_μB": 3.55, "highest_filled_level": {"over_the_film's_valence_edge_eV": 0.33, "share_on_the_guest": 0.75}, "lowest_empty_level": {"over_the_film's_valence_edge_eV": 1.58, "share_on_the_guest": 0.73}, "atoms_within_3.6_Å_of_the_guest_xyz": "O 1.41 0.15 -1.43; O -0.87 -0.12 2.03; O -2.10 0.90 -0.21; O -0.22 2.48 -0.41; Si -1.83 2.44 -0.80; O -1.27 -2.63 1.26; Si -1.86 -1.49 2.30; O -2.96 -1.33 -0.88; Si -3.43 -0.11 0.07; Si 2.73 0.85 -1.97; Si 1.19 3.28 -0.37; Si -0.78 0.94 3.38"}}}, "+3": {"mean_from_its_crystal_eV": {"r²SCAN": 7.79, "r²SCAN+rVV10": 7.67, "PBEsol": 8.08}, "mean_from_the_free_atom_eV": {"r²SCAN": 2.18, "r²SCAN+rVV10": 1.68, "PBEsol": 0.96, "HSE06": 1.98, "DD-PBE0": 1.91}, "r²SCAN_lowest_sites": {"cell 1": {"from_its_crystal_eV": 7.91, "charge_correction_in_that_eV": 3.06, "film's_bonds_changed": "none", "neighbours_Å": "O 2.15, O 2.18, O 2.20, O 2.23, O 2.31, O 2.44", "guest's_Bader_charge_e": 2.0, "cell's_moment_μB": 3.0, "guest's_Hirshfeld_moment_μB": 2.63, "lowest_empty_level": {"over_the_film's_valence_edge_eV": 0.13, "share_on_the_guest": 0.69}, "atoms_within_3.6_Å_of_the_guest_xyz": "O 1.68 0.08 -1.34; O 0.67 -2.04 0.41; O 0.51 2.08 -0.51; O 1.58 -0.18 1.56; O -1.48 0.39 -1.73; O -2.22 -0.86 0.53; Si 1.31 1.62 -1.91; Si 2.18 -1.74 1.20; O -1.37 -2.67 -1.07; Si 0.14 -3.08 -0.82; O -3.04 1.48 0.09; Si -2.38 -2.48 0.18; Si -0.98 0.28 -3.38; Si -2.79 1.60 -1.50"}, "cell 2": {"from_its_crystal_eV": 8.45, "charge_correction_in_that_eV": 2.66, "film's_bonds_changed": {"made": {"Si–O": 1}}, "neighbours_Å": "O 2.13, O 2.15, O 2.19, O 2.31, O 2.32, O 2.35", "guest's_Bader_charge_e": 1.97, "cell's_moment_μB": 3.0, "guest's_Hirshfeld_moment_μB": 2.57, "lowest_empty_level": {"over_the_film's_valence_edge_eV": 0.06, "share_on_the_guest": 0.69}, "atoms_within_3.6_Å_of_the_guest_xyz": "O -1.09 1.83 0.09; O 1.63 -1.29 0.54; O -0.06 -0.92 1.99; O -0.10 -0.23 -2.30; O -2.28 -0.27 0.33; O 2.16 0.87 -0.33; Si 2.84 -0.13 0.85; Si -2.71 1.18 -0.41; Si 1.16 -2.08 1.98; Si -0.83 1.25 -2.72; O 0.92 -2.51 -1.68; O 0.10 2.40 -2.06; Si -0.28 3.12 -0.67; O -2.26 1.21 -1.99; Si 0.00 -1.87 -2.83; O -2.15 -2.63 -0.29; O 0.50 1.32 3.16; O 1.04 3.33 0.16; Si -1.29 -1.13 3.05"}, "cell 3": {"from_its_crystal_eV": 7.02, "charge_correction_in_that_eV": 3.02, "film's_bonds_changed": {"broken": {"Si–O": 1}, "made": {"Si–O": 1}}, "neighbours_Å": "O 1.94, O 2.10, O 2.15, O 2.15", "guest's_Bader_charge_e": 1.97, "cell's_moment_μB": 3.0, "guest's_Hirshfeld_moment_μB": 2.65, "lowest_empty_level": {"over_the_film's_valence_edge_eV": 0.02, "share_on_the_guest": 0.67}, "atoms_within_3.6_Å_of_the_guest_xyz": "O 1.49 -0.04 -1.25; O -0.08 2.07 -0.36; O -2.03 0.68 -0.18; O -0.73 -0.29 2.01; Si -1.78 2.23 -0.78; O -1.09 -2.73 1.17; Si 1.31 3.01 -0.30; Si -1.73 -1.68 2.30; O -2.88 -1.55 -0.87; Si -3.38 -0.37 0.10; Si 2.82 0.63 -1.90; Si -0.67 0.75 3.42"}}}}, "doubts": ["Some of these results are doubtful; see the notes after them."], "notes_on_the_results": {"doubts": ["No lower charge than the stablest was tried."]}, "run_times": ["the guest's starting places, by geometry alone, 3 runs: 16 to 18 s each on 4 vCPUs (Intel Xeon).", "relaxations with a learned potential, and not DFT, 24 runs (117 atoms): 6 to 27 s each on one shared H100.", "relaxations at each charge, in r²SCAN at the searches' cutoff, in our DFT code, 3 runs (117 atoms): 214 to 257 s each on one H200.", "single points in r²SCAN, then r²SCAN+rVV10, then PBEsol, with the search for lower states, in our DFT code, 15 runs (116 to 117 atoms): 46 to 344 s each on 8 vCPUs (AMD EPYC).", "single points in HSE06, then DD-PBE0, with the search for lower states, in our DFT code, 15 runs (116 to 117 atoms): 15 to 46 s each on one H200.", "relaxations of the film with the guest taken out, in r²SCAN at the searches' cutoff, in our DFT code, 3 runs (116 atoms): 187 to 409 s each on 4 vCPUs (AMD EPYC).", "single points in r²SCAN, with the search for lower states, in our DFT code (116 atoms): 185 s on 8 vCPUs (AMD EPYC).", "the free atom in r²SCAN, in our DFT code (1 atoms): 24 s on 8 vCPUs (AMD EPYC).", "the free atom in r²SCAN+rVV10, in our DFT code (1 atoms): 32 s on 8 vCPUs (AMD EPYC).", "the free atom in PBEsol, in our DFT code (1 atoms): 15 s on 8 vCPUs (AMD EPYC).", "the free atom in HSE06, in our DFT code (1 atoms): 23 s on 8 vCPUs (AMD EPYC).", "the free atom in DD-PBE0, in our DFT code (1 atoms): 85 s on 8 vCPUs (Intel Xeon).", "the guest's own crystal, relaxed in r²SCAN, in our DFT code (1 atoms): 11 s on 8 vCPUs (AMD EPYC).", "the guest's own crystal, relaxed in r²SCAN+rVV10, in our DFT code (1 atoms): 14 s on 8 vCPUs (AMD EPYC).", "the guest's own crystal, relaxed in PBEsol, in our DFT code (1 atoms): 8 s on 8 vCPUs (AMD EPYC)."]}